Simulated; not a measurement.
{"material": "amorphous SiO₂/largely crystalline HfO₂ with an oxide layer of 75% Ge and 25% Y", "family": "dipole layers between amorphous silica and largely crystalline hafnia", "design": {"dopant": "Ge", "codopant": "Y", "share": 25}, "added_cations_1e14_per_cm2": {"Ge": 5.44, "Y": 1.81}, "method": "Learned potentials made this structure. NEP89 quenched the two films, and PET-MAD relaxed them, and then, with every mass set to 25 u, melted the middle of the stack at 5000 K, held it at 3200 K for 4.5 ps, cooled it to 1400 K in 9 ps and then to 100 K, and relaxed it. r²SCAN at 500 eV (PAW, Γ point, dipole correction) then relaxed it for up to 12 steps, towards 0.12 eV/Å. Atoms tagged 0 stayed where the potentials put them, and those tagged 2 moved as one body. The undoped stacks' and crystalline oxides' values were calculated beforehand in the DFT code, with the same PAW files. A threshold shift is the vacuum step of a blank, which is the same stack with a layer of HfO₂, less this stack's.", "check_against_measurements": "This method missed its check: for six elements, differences between mean shifts were 0.32 V off, where 0.25 was allowed and predicting no change gives 0.44. That supports a large change's direction, and not its size. The other quantities are unchecked. No measured shift was compared for Ge. Measured with Y alone, in other stacks: −0.14 V for 0.1 nm of its oxide, and −0.22 V for 0.7 nm (Zheng et al., IEEE Transactions on Electron Devices, 2022).", "limits": "There is no silicon channel, gate metal or fixed charge, and the layer was put at the interface by hand. The potentials have no explicit long-range electrostatics. PET-MAD's energies favour large dipoles more than r²SCAN's do, so it probably exaggerates differences between layers. The slab's free faces can set its gap. The melt's height is fixed by an assumed volume for each oxide, which the added thickness mostly repeats.", "note": "This is one small glass. Its step scatters from glass to glass by 0.6 to 1.2 V, depending on the layer, so only the mean of many is a prediction. A state's shares are as the DFT code divides it among the atoms, and another division would give other shares.", "zero_of_the_shifts": "The blank only adds HfO₂ to HfO₂, which should shift nothing, yet its vacuum step lies 0.26 ± 0.05 V from that of the stack with no layer, for an unknown cause. So the zero of these shifts is unsure by about that much, and those from the blank were mostly more negative than the measured ones. This layer's mean shift is negative from the blank and positive from the stack with no layer, so the calculation doesn't show which way it moves a threshold.", "threshold_shift_of_all_cells_V": {"mean": -0.084, "standard_error": 0.071, "cells": 126, "mean_from_the_stack_with_no_layer": 0.177}, "r2SCAN": {"vacuum_step_hafnia_less_silica_eV": -1.975, "slab_gap_eV": 3.745, "highest_filled_state_shares": {"O": 0.95, "Si": 0.0, "Hf": 0.03, "Ge": 0.02, "Y": 0.01}, "lowest_empty_state_shares": {"O": 0.54, "Si": 0.01, "Hf": 0.2, "Ge": 0.24, "Y": 0.01}, "threshold_shift_V": 0.804, "largest_force_left_eV_per_angstrom": 0.049, "dopants": {"Ge": {"effective_coordination_number": 4.0, "oxygen_bond_angstrom": 1.77, "share_of_its_oxygens_on_Si": 0.09, "share_of_its_oxygens_on_Hf": 0.78}, "Y": {"effective_coordination_number": 5.34, "oxygen_bond_angstrom": 2.245, "share_of_its_oxygens_on_Si": 0.1, "share_of_its_oxygens_on_Hf": 0.6}}, "Si_O_Si_bridges": 46, "oxygens_on_one_Si": 4, "O_O_bonds": 0}, "structure_from_the_learned_potentials": {"cell_angstrom": [10.5, 10.5, 29.0], "elements": "O O O O O Si Si O O O O O O O Si O O Si O O O Si Si Si Si O O Si O O O Si O Si O O O O O O O Si O O O Si O Si O O Si Si O O Si O Si O O Si Si O O O Si O Si O O Si O Si Hf Hf Hf Hf Hf O O O O Hf O O Hf O Hf Hf Hf O O O O Hf O Hf O O O O O O O O O O O O O O O Hf Hf O Hf O Hf O O O Hf O Hf O O O O Hf O Hf O Hf Hf Hf O O O O O O O O O Hf O O O Ge O O Y O O O O Y Ge O O O O Ge O O Ge Ge Ge", "tags": "11101111001111100001111010001011000001101101100001000001001011000110000121212121212221212211122211122221221121121221221211112211111121221221221111111111111111111111111", "positions_angstrom": [[3.09, 8.596, 12.855], [1.74, 7.241, 10.203], [2.198, 4.712, 9.945], [6.349, 4.383, 5.65], [6.884, 9.204, 8.77], [3.658, 7.089, 12.747], [1.582, 5.786, 11.022], [4.792, 7.017, 11.564], [3.03, 7.819, 6.003], [0.044, 4.913, 8.381], [0.135, 0.257, 9.918], [8.455, 3.078, 11.892], [7.72, 0.667, 10.437], [7.419, 6.308, 11.691], [2.804, 9.925, 11.997], [4.617, 9.996, 6.171], [5.6, 1.878, 5.657], [1.66, 4.864, 8.437], [2.139, 3.711, 7.405], [4.27, 6.668, 14.155], [6.818, 8.752, 11.253], [7.353, 2.158, 11.052], [2.4, 8.522, 9.306], [7.954, 4.515, 5.915], [6.284, 7.22, 10.987], [3.749, 8.804, 8.352], [10.024, 2.492, 7.336], [2.183, 3.877, 5.784], [6.742, 2.908, 9.716], [4.959, 3.397, 7.73], [1.31, 10.428, 12.387], [9.929, 3.483, 11.245], [3.728, 3.622, 5.354], [8.817, 10.15, 6.051], [9.662, 0.844, 5.319], [1.021, 2.878, 5.189], [1.15, 9.013, 8.349], [6.1, 1.981, 12.069], [6.338, 6.745, 9.426], [2.187, 6.271, 7.842], [9.554, 7.78, 13.201], [4.506, 1.985, 11.734], [5.723, 0.973, 8.129], [9.122, 8.821, 9.852], [2.788, 9.589, 10.434], [6.803, 7.678, 8.202], [1.872, 5.429, 5.375], [10.202, 9.527, 8.833], [5.679, 7.827, 7.032], [2.048, 3.982, 14.699], [5.149, 3.364, 6.102], [10.038, 2.383, 5.708], [9.385, 9.998, 7.552], [8.171, 4.303, 7.53], [5.798, 0.552, 6.547], [4.314, 2.182, 10.111], [9.48, 3.697, 8.278], [8.848, 3.365, 5.168], [0.474, 2.304, 11.603], [4.233, 8.568, 6.837], [7.672, 9.584, 10.137], [9.416, 3.154, 9.743], [7.244, 10.468, 6.167], [8.555, 5.945, 5.398], [9.135, 7.288, 6.117], [3.798, 3.175, 12.586], [5.421, 2.374, 8.918], [8.223, 7.359, 7.476], [0.26, 7.228, 6.295], [1.817, 6.752, 6.33], [8.934, 8.699, 5.316], [0.13, 0.689, 11.5], [1.035, 1.321, 23.395], [5.059, 5.028, 19.759], [3.629, 3.072, 22.31], [10.188, 8.202, 19.589], [8.877, 6.572, 22.287], [7.305, 4.952, 16.473], [2.513, 4.82, 22.015], [4.93, 4.223, 15.052], [7.758, 4.822, 22.003], [2.729, 2.937, 18.611], [5.0, 3.076, 23.784], [7.442, 10.066, 23.82], [6.294, 1.32, 23.407], [9.422, 10.12, 20.119], [3.63, 6.573, 22.308], [5.271, 1.053, 16.131], [8.875, 10.071, 22.286], [2.186, 3.069, 23.832], [6.373, 7.3, 16.567], [1.548, 1.234, 18.351], [1.924, 6.338, 16.59], [6.294, 4.821, 23.404], [10.244, 3.071, 23.762], [1.039, 4.819, 23.397], [6.321, 9.813, 19.776], [9.496, 3.374, 15.916], [3.816, 10.131, 20.194], [5.039, 1.328, 21.825], [5.04, 8.322, 21.824], [7.443, 6.572, 23.818], [2.185, 6.572, 23.824], [0.602, 9.251, 18.153], [7.759, 8.321, 22.0], [10.286, 1.325, 21.806], [4.286, 1.645, 17.993], [1.344, 3.075, 20.129], [10.287, 8.325, 21.807], [3.826, 6.609, 20.287], [4.145, 3.075, 20.148], [6.296, 8.319, 23.402], [5.857, 5.953, 15.056], [7.442, 3.073, 23.82], [1.038, 8.322, 23.395], [6.813, 7.683, 14.126], [3.628, 10.075, 22.307], [4.998, 10.075, 23.779], [9.555, 1.208, 17.883], [2.184, 10.072, 23.828], [0.889, 4.781, 16.012], [9.183, 6.434, 20.172], [7.935, 3.077, 17.771], [7.053, 1.686, 18.983], [10.245, 6.573, 23.762], [4.999, 6.573, 23.784], [9.194, 4.924, 18.113], [7.643, 6.312, 18.157], [7.635, 5.278, 13.954], [4.829, 8.408, 19.659], [8.638, 8.061, 18.314], [0.008, 4.786, 19.616], [8.876, 3.072, 22.287], [5.283, 1.079, 19.716], [2.511, 1.324, 22.012], [10.287, 4.82, 21.809], [6.882, 2.154, 16.38], [2.514, 8.325, 22.014], [5.037, 4.826, 21.824], [6.694, 4.377, 18.821], [10.243, 10.077, 23.761], [7.758, 1.321, 22.009], [2.452, 6.041, 12.355], [10.481, 1.519, 19.774], [1.137, 4.008, 17.856], [3.894, 0.575, 12.214], [5.92, 9.871, 17.211], [3.613, 3.316, 14.334], [1.154, 6.58, 19.263], [6.191, 6.797, 19.434], [7.867, 10.169, 18.182], [9.906, 5.94, 15.296], [0.676, 0.153, 15.575], [8.25, 9.529, 15.82], [3.721, 1.795, 15.157], [9.786, 9.717, 14.167], [0.557, 0.237, 17.236], [3.625, 7.951, 18.116], [0.14, 4.982, 11.43], [9.229, 3.063, 19.992], [9.368, 0.334, 12.423], [8.114, 6.921, 13.167], [3.556, 4.938, 18.348], [5.612, 10.098, 14.761], [6.589, 8.941, 15.64], [8.648, 4.75, 15.311], [2.61, 6.562, 18.159]]}, "structure_after_r2SCAN": {"cell_angstrom": [10.5, 10.5, 29.0], "elements": "O O O O O Si Si O O O O O O O Si O O Si O O O Si Si Si Si O O Si O O O Si O Si O O O O O O O Si O O O Si O Si O O Si Si O O Si O Si O O Si Si O O O Si O Si O O Si O Si Hf Hf Hf Hf Hf O O O O Hf O O Hf O Hf Hf Hf O O O O Hf O Hf O O O O O O O O O O O O O O O Hf Hf O Hf O Hf O O O Hf O Hf O O O O Hf O Hf O Hf Hf Hf O O O O O O O O O Hf O O O Ge O O Y O O O O Y Ge O O O O Ge O O Ge Ge Ge", "tags": "11101111001111100001111010001011000001101101100001000001001011000110000121212121212221212211122211122221221121121221221211112211111121221221221111111111111111111111111", "positions_angstrom": [[3.197, 8.456, 12.911], [1.702, 7.181, 10.2], [2.218, 4.676, 9.932], [6.349, 4.383, 5.65], [6.875, 9.181, 8.82], [3.761, 6.94, 12.75], [1.6, 5.728, 11.029], [4.854, 6.908, 11.534], [3.03, 7.819, 6.003], [0.044, 4.913, 8.381], [0.161, 0.209, 9.949], [8.507, 2.959, 11.89], [7.766, 0.581, 10.481], [7.451, 6.091, 11.632], [2.887, 9.774, 12.031], [4.617, 9.996, 6.171], [5.6, 1.878, 5.657], [1.66, 4.864, 8.437], [2.139, 3.711, 7.405], [4.449, 6.411, 14.096], [6.922, 8.602, 11.289], [7.382, 2.076, 11.047], [2.391, 8.466, 9.293], [7.954, 4.515, 5.915], [6.355, 7.093, 10.979], [3.749, 8.804, 8.352], [10.024, 2.492, 7.336], [2.183, 3.877, 5.784], [6.774, 2.841, 9.72], [4.959, 3.397, 7.73], [1.393, 10.3, 12.412], [9.978, 3.375, 11.242], [3.728, 3.622, 5.354], [8.817, 10.15, 6.051], [9.662, 0.844, 5.319], [1.021, 2.878, 5.189], [1.15, 9.013, 8.349], [6.142, 1.897, 12.074], [6.373, 6.695, 9.4], [2.187, 6.271, 7.842], [9.695, 7.398, 13.136], [4.552, 1.861, 11.732], [5.723, 0.973, 8.129], [9.153, 8.767, 9.838], [2.825, 9.451, 10.472], [6.803, 7.678, 8.202], [1.872, 5.429, 5.375], [10.202, 9.527, 8.833], [5.679, 7.827, 7.032], [2.075, 3.423, 14.788], [5.149, 3.364, 6.102], [10.038, 2.383, 5.708], [9.385, 9.998, 7.552], [8.171, 4.303, 7.53], [5.798, 0.552, 6.547], [4.344, 2.141, 10.128], [9.48, 3.697, 8.278], [8.848, 3.365, 5.168], [0.493, 2.186, 11.649], [4.233, 8.568, 6.837], [7.707, 9.499, 10.173], [9.468, 3.107, 9.733], [7.244, 10.468, 6.167], [8.555, 5.945, 5.398], [9.135, 7.288, 6.117], [3.835, 2.986, 12.654], [5.428, 2.365, 8.918], [8.223, 7.359, 7.476], [0.26, 7.228, 6.295], [1.817, 6.752, 6.33], [8.934, 8.699, 5.316], [0.185, 0.565, 11.546], [1.477, 0.681, 23.37], [5.413, 4.391, 19.72], [4.071, 2.431, 22.285], [10.547, 7.566, 19.546], [9.32, 5.931, 22.262], [7.482, 4.416, 16.374], [2.955, 4.18, 21.989], [4.923, 3.942, 15.148], [8.2, 4.182, 21.977], [3.042, 2.324, 18.595], [5.442, 2.435, 23.758], [7.884, 9.425, 23.795], [6.736, 0.679, 23.381], [9.806, 9.486, 20.092], [4.072, 5.933, 22.282], [5.47, 0.545, 16.102], [9.318, 9.431, 22.261], [2.628, 2.428, 23.806], [6.653, 6.807, 16.535], [1.88, 0.605, 18.299], [2.114, 5.748, 16.595], [6.737, 4.181, 23.378], [10.686, 2.43, 23.737], [1.481, 4.178, 23.372], [6.695, 9.177, 19.736], [9.578, 2.805, 15.802], [4.2, 9.484, 20.162], [5.481, 0.687, 21.8], [5.482, 7.681, 21.798], [7.885, 5.931, 23.793], [2.627, 5.931, 23.798], [0.949, 8.608, 18.1], [8.201, 7.68, 21.974], [10.728, 0.684, 21.78], [4.584, 1.023, 17.988], [1.714, 2.424, 20.12], [10.729, 7.685, 21.782], [4.226, 5.975, 20.267], [4.524, 2.444, 20.114], [6.738, 7.678, 23.377], [5.982, 5.574, 15.011], [7.885, 2.432, 23.795], [1.48, 7.682, 23.369], [6.994, 7.292, 14.104], [4.07, 9.434, 22.281], [5.441, 9.434, 23.753], [9.895, 0.571, 17.826], [2.626, 9.432, 23.802], [0.95, 4.255, 16.093], [9.597, 5.794, 20.166], [8.203, 2.486, 17.64], [7.396, 1.067, 18.889], [10.687, 5.932, 23.736], [5.441, 5.932, 23.758], [9.531, 4.347, 18.006], [7.936, 5.718, 18.02], [7.735, 4.872, 13.852], [5.204, 7.766, 19.62], [8.985, 7.418, 18.288], [0.328, 4.158, 19.581], [9.318, 2.432, 22.262], [5.645, 0.443, 19.666], [2.953, 0.683, 21.987], [10.729, 4.179, 21.784], [7.06, 1.658, 16.288], [2.956, 7.685, 21.988], [5.479, 4.186, 21.799], [7.041, 3.779, 18.745], [10.685, 9.437, 23.735], [8.2, 0.68, 21.983], [2.51, 5.951, 12.342], [10.823, 0.887, 19.726], [1.41, 3.376, 17.861], [3.991, 0.422, 12.198], [6.207, 9.36, 17.188], [3.696, 2.94, 14.404], [1.523, 5.945, 19.262], [6.548, 6.162, 19.364], [8.206, 9.531, 18.134], [10.007, 5.392, 15.237], [0.986, -0.461, 15.519], [8.523, 9.031, 15.791], [3.954, 1.401, 15.162], [9.993, 9.346, 14.082], [0.89, -0.402, 17.188], [3.998, 7.277, 18.069], [0.179, 4.875, 11.45], [9.601, 2.443, 19.979], [9.454, 0.105, 12.466], [8.254, 6.532, 13.111], [3.864, 4.318, 18.326], [5.848, 9.63, 14.734], [6.846, 8.481, 15.606], [8.755, 4.198, 15.152], [2.929, 5.926, 18.109]]}, "run_times": ["melt and quench of 2 cells with the learned potential PET-MAD, 64 runs (167 atoms): 2,322 to 6,673 s each on 4 vCPUs (AMD EPYC, Intel Xeon).", "r²SCAN relaxation, 127 runs (167 atoms): 107 to 737 s each on 16 vCPUs (AMD EPYC, Intel Xeon).", "HSE06 single point, 4 runs (167 atoms): 471 to 529 s each on 16 vCPUs (AMD EPYC)."]}